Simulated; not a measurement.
{"formula": "Nb2V3Mo3", "space_group": "Immm", "property": "optical response and colour of a metal", "method": {"name": "r²SCAN", "program": "dft", "known_error": "In our tests on 21 metals, its reflectance near 633 nm missed the measured one by 4 percentage points in the median, but by 19 to 28 in copper, TiN and AuAl₂, and in an earlier test by 38 in VN."}, "notes": ["The spectrum is that of independent particles, without local fields or spin–orbit coupling. The free electrons' damping isn't calculated, but taken as 0.1 eV. The transitions between bands are smeared by 0.1 eV, and their lifetimes, which would smooth peaks and dips, are left out.", "A reflectance is a flat surface's at normal incidence, and the colour is that of its mirror reflection in daylight. They and ε are means over polarisations. The film is free-standing and has that mean ε, and the sunlight is AM1.5G. The sphere is far smaller than the wavelength, and a value for a range is a mean over photon energy.", "The lowest plasmon is taken as the first energy at which ε₁ rises through zero with an ε₂ under 2, or under 5 if that zero is sharp. The strongest peak of energy loss can lie far higher. Over 8 eV ε₁ often grazes zero, so the plasmon can be many eV wide, and another zero could have counted. Its energy hasn't been tested against measurement."], "values": {"unscreened_plasma_energy_of_free_electrons_eV": 6.45, "least_unscreened_plasma_energy_over_polarisations_eV": 5.21, "polarisation_of_plasmon_and_onset": "along a", "lowest_plasmon_eV": 11.25, "interband_onset_eV": null, "reflectance_percent": {"450 nm": 58, "550 nm": 63, "633 nm": 63, "650 nm": 63}, "permittivity_at_633_nm": {"ε1": -5.0, "ε2": 30}, "interband_ε2": {"0.5 eV": 108, "0.75 eV": 53, "1 eV": 39, "1.25 eV": 33, "1.5 eV": 33, "2 eV": 29, "3 eV": 21, "5 eV": 16}, "plasmonic_quality_−ε1/ε2_at_633_nm": 0.17, "colour_CIELAB": {"L*": 83, "a*": -1, "b*": 4, "C*": 4}, "sunlight_absorbed_by_an_opaque_piece_percent": 32, "daylight_through_a_10_nm_film_percent": 15, "width_of_hyperbolic_range_eV": 0.0, "absorption_of_a_small_sphere_in_water_um2_per_um3": {"400 to 700 nm": 11, "700 to 1350 nm": 3.6}, "mean_interband_ε2_from_800_to_2500_nm": 47}, "structure": {"cell": {"a": 3.123, "b": 4.487, "c": 17.385}, "sites": [["Nb", "4i", 0, 0, 0.2487], ["V", "2a", 0, 0, 0], ["V", "4j", 0.5, 0, 0.3821], ["Mo", "2c", 0.5, 0.5, 0], ["Mo", "4j", 0.5, 0, 0.1189]], "relaxed_in": "r²SCAN", "starting_structure": "a calculated one from the Alexandria database"}, "ground_state": {"method": "r²SCAN", "program": "dft", "energy_above_hull_meV_per_atom": 54, "magnetic_order": "none"}, "notes_on_the_results": {"notes": ["The free electrons' plasma energy is 6.45 eV (7.4 along a, 6.6 along b and 5.2 along c). The plasmon is given for light polarised along a, where the crystal conducts best. With the transitions between bands, the lowest plasmon lies at 11.25 eV, where that polarisation's ε₁ rises through zero and ε₂, with the free electrons' part, is 0.91.", "For light polarised along a, the ε₂ of the transitions between bands is already over 1 at 0.3 eV, the lowest energy that is looked at, so no onset is given. A clear window, in which it stays under 1 just above the plasmon, is looked for only where the plasmon lies under 5 eV.", "At 633 nm, depending on the polarisation, it reflects 63% along a, 61% along b and 65% along c, a contrast of 4 points.", "The absorption of a small sphere of it in water has no strong, clear peak between 0.5 and 5 eV, but rises to 27 μm² per μm³ by 5 eV. The sphere's plasmon needs ε₁ near −3.5 and a small ε₂.", "From 3.19 eV to 3.65 eV, ε₁ is negative for one polarisation and positive for another. But to count as hyperbolic it has to be larger in size than ε₂ in both, and no such range is 0.05 eV wide. Within that stretch it comes nearest at 3.36 eV, where ε is −1.4 + 22i along a, −3.0 + 20i along b and 1.5 + 21i along c."]}, "run_times": {"this_property": ["r²SCAN single point with independent-particle optics (8 atoms, 512 k-points, 134 bands, k·p interpolation between the k-points): 2.4 min on 4 vCPUs (AMD EPYC)."]}}